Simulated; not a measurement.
{"formula": "CdZnSe2", "space_group": "Cm", "property": "point defect", "of": {"defect": "interstitial H"}, "method": {"name": "r²SCAN+rVV10 supercell at one k-point, searched from several starting structures in PBEsol, corrected for its size, and set against HSE06's band edges", "program": "VASP 6.6.1, with our DFT code for the band edges and the permittivity, and pydefect 0.10.1 for the correction", "known_error": "Hydrogen's levels were 0.07 eV from measured ones on average in eight semiconductors; formation energies were 0.5 eV off for Schottky and Frenkel pairs, nearly all in halides, and a like calculation of neutral oxygen vacancies was 0.8 eV off."}, "notes": ["Charges from +1 to −1 were calculated, in a supercell of 48 atoms whose images lie 11.0 Å apart. There, at one mean-value k-point, away from Γ, VASP relaxed eleven defect structures with PBEsol, and then, with r²SCAN+rVV10, the best at each charge that the defect held. A relaxation stops, often at its first step in the second functional, once it is predicted to gain under 4 meV more in the first or 8 meV in the second, and that gain is counted. One that runs out of steps may have up to 50 meV left. The size correction (after Kumagai and Oba) uses a static permittivity of 9.7 to 9.8 by axis.", "H₂ is taken as no richer than at 1000 K and 1 bar, and all else is at 0 K.", "Only its likeliest places were calculated, so a lower one may have been missed. Only the nearest neighbours are listed, so longer bonds may be left out.", "The remaining notes are on the crystal's structure and ground state.", "The gap in r²SCAN+rVV10 is typically 20 to 30% too narrow, by our tests."], "values": {"host_band_gap_eV": 1.85, "stable_charges": [1, -1], "transition_levels": [{"charges": "+1/-1", "above_valence_band_eV": 1.4, "below_conduction_band_eV": 0.45}], "formation_energy_with_fermi_level_at_valence_band_top_eV": {"+1": 0.81, "-1": 3.62}, "formation_energy_with_fermi_level_in_mid_gap_eV": 1.74, "growth_for_these_energies": {"favours_the_defect": "most", "chemical_potentials_from_elements_at_0_K_eV": {"H": -0.71}, "in_equilibrium_with": ["H₂ gas at 1000 K and 1 bar"]}}, "structure": {"cell": {"a": 13.726, "b": 4.123, "c": 7.23, "beta": 99.62}, "sites": [["Cd", "2a", 0, 0, 0], ["Cd", "2a", 0.2438, 0, 0.7335], ["Zn", "2a", 0.4926, 0, 0.484], ["Zn", "2a", 0.7485, 0, 0.2447], ["Se", "2a", 0.1949, 0, 0.0709], ["Se", "2a", 0.4381, 0, 0.7878], ["Se", "2a", 0.6731, 0, 0.5285], ["Se", "2a", 0.9295, 0, 0.3179]], "relaxed_in": "r²SCAN+rVV10", "starting_structure": "a calculated one from the Alexandria database"}, "ground_state": {"method": "r²SCAN+rVV10", "program": "our DFT code", "energy_above_hull_meV_per_atom": 10, "magnetic_order": "none"}, "notes_on_the_results": {"notes": ["Aligned by the mean electrostatic potential, HSE06's valence-band top lies 0.29 eV below r²SCAN+rVV10's, and its conduction-band bottom 0.25 eV above r²SCAN+rVV10's, whose gap is 1.30 eV with the supercell's settings. Unless it is said below, a deep level stays put while those edges move, so its depth changes by that edge's shift.", "The level (+1/−1) takes more than one electron at once (negative U), and there the charge 0 lies 0.43 eV higher by a hydrogen-like estimate.", "At a charge of +1, it has 1 Se at 1.49 Å. At a charge of −1, it has 1 Zn at 1.79 Å and 2 Cd at 2.13 Å.", "The remaining notes are on the crystal's structure and ground state.", "Another structure of this formula, one built by analogy in space group I-42d, lies 5 meV per atom below the crystal."]}, "run_times": {"this_property": ["Our DFT code, r²SCAN single point, 2 runs (8 atoms): 9 s (48 k-points) and 24 s (200 k-points) on 4 vCPUs (AMD EPYC).", "Our DFT code, r²SCAN single point with band energies, 3 runs (8 atoms): from 8 s (48 k-points, bands at 5 k-points) to 26 s (48 k-points, bands at 108 k-points) on 4 vCPUs (AMD EPYC), summing to 51 s.", "Our DFT code, HSE06 single point (8 atoms, 80 k-points): 1.8 min on 16 vCPUs (AMD EPYC).", "Our DFT code, r²SCAN DFPT Γ-point phonons, permittivity and Born charges with their ground state (8 atoms, 128 k-points, 363-point k-mesh for the density and further k-points of its own for the field's response): 2.2 min on 16 vCPUs (AMD EPYC).", "pydefect, finite-size charge corrections, 11 runs: 2 to 3 s each on 4 vCPUs (Intel Xeon), summing to 23 s.", "Its runs, timed or not, include those on the perfect crystal, and any on an element, but not those behind its hull of competing phases."]}}